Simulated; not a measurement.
{"formula": "NaCeTe2", "space_group": "R-3m", "property": "effective masses", "method": {"name": "r²SCAN+rVV10 without spin–orbit coupling or phonons, as the bare bands' conductivity masses, averaged over each edge's carriers at 300 K", "program": "The DFT code and BoltzTraP2 26.3.1"}, "notes": ["A carrier's mass is the harmonic mean over directions.", "The distance to the next band is the least at one k-point, among the states within 0.1 eV of the edge.", "The masses are averaged over magnetic domains.", "Spin–orbit coupling on its heavy atoms can change the masses markedly.", "The moments are held in their order, which a real crystal may have lost at 300 K. Another order, even of nearly the same energy, can halve or double a heavy mass.", "Values are capped at 50 mₑ. A heavier mass is only rough, and the interpolation's noise can make it far too light.", "The remaining notes are on the crystal's structure and ground state.", "r²SCAN leaves the 4f electron of trivalent Ce at the Fermi level, which can make an insulator a metal. A partly filled 4f shell has several states in r²SCAN, and a calculation can end in one that is up to 0.1 eV per atom above the lowest.", "r²SCAN+rVV10 can choose the wrong magnetic order, or give one to a crystal that really has none."], "caution": "Some of these results are doubtful; see the notes after them.", "structure": {"cell": {"a": 4.578, "c": 22.165}, "sites": [["Na", "3a", 0, 0, 0], ["Ce", "3b", 0, 0, 0.5], ["Te", "6c", 0, 0, 0.2478]], "relaxed_in": "r²SCAN+rVV10", "starting_structure": "a calculated one from the Open Quantum Materials Database"}, "values": {"electron_mass_mₑ": 16, "electron_masses_by_direction_mₑ": {"in the ab plane": 12, "along c": "over 50"}, "electron_density_of_states_mass_mₑ": 22, "effective_density_of_conduction_states_at_300_K_per_cm3": 2.7e+21, "distance_to_the_next_conduction_band_of_its_spin_eV": 0.0, "hole_mass_mₑ": "over 50", "hole_masses_by_direction_mₑ": {"in the ab plane": "over 50", "along c": "over 50"}, "hole_density_of_states_mass_mₑ": 29, "effective_density_of_valence_states_at_300_K_per_cm3": 3.9e+21, "distance_to_the_next_valence_band_of_its_spin_eV": 0.8}, "ground_state": {"method": "r²SCAN+rVV10", "program": "dft", "energy_above_hull_meV_per_atom": 0, "magnetic_order": "antiferromagnetic", "kind_of_order_is_decided_in_this_method": false}, "notes_on_the_results": {"notes": ["Electrons: 11.6 mₑ in the ab plane and 54 along c, with a harmonic mean of 15.7. Their density-of-states mass, with all bands and valleys, is 22.4 mₑ. At the edge's own wavevector, the next band of its spin lies 0.02 eV higher. Among the states within 0.1 eV of the edge, that vertical distance falls to zero.", "Holes: 100 mₑ in the ab plane and 1900 along c, with a harmonic mean of 150. Their density-of-states mass, with all bands and valleys, is 28.8 mₑ. At the edge's own wavevector, the next band of its spin lies 1.49 eV lower. Among the states within 0.1 eV of the edge, that vertical distance falls to about 0.80 eV.", "HSE06 puts a band edge in another valley, so the masses may differ from these.", "The gap of these bands, 0.99 eV, is well under HSE06's, 2.10, so their edges may be other states than the real ones, or have other shapes.", "The conduction band may be cerium's 4f, which r²SCAN misplaces.", "The magnetic cell is twice as large as the crystal's primitive cell. That folds the bands, so the next band can be the same one, brought from another wavevector.", "The remaining notes are on the crystal's structure and ground state.", "The magnetic order is undecided, since the states that were compared may fill their orbitals differently.", "Beside the open 4f shell of trivalent Ce, the gap in r²SCAN+rVV10 usually opens at the 4f levels, and one of this size was typically a third of HSE06's in our tests."], "on_the_method": {"known_error": "We have no test on magnets or on bands as narrow as its electrons' and holes', whose masses depend strongly on the functional, and whose real carriers often hop as small polarons."}}, "run_times": {"this_property": ["r²SCAN+rVV10 single point with band energies, 6 runs (8 atoms, 128 k-points, spin-polarised): from 20 s (bands at 2 k-points) to 49 s (bands at 320 k-points) on 16 vCPUs, summing to 3.8 min.", "BoltzTraP2, band interpolation and Boltzmann transport (8 atoms, 12 bands, 590 irreducible k-points): 10 s on 4 vCPUs (Intel Xeon).", "Together these used 61 vCPU-minutes."]}}